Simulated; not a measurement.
{"formula": "Zn2Si2SbAs3", "space_group": "C2", "property": "Seebeck coefficient against doping and temperature", "of": {"carriers": "holes"}, "method": {"name": "Boltzmann equation at a constant relaxation time, on r²SCAN's bands with spin–orbit coupling", "program": "The DFT code and BoltzTraP2 26.3.1", "known_error": "In our tests on 18 doped crystals with gaps under 1 eV in r²SCAN, it missed 76 measured coefficients by 24 μV/K in the median, and nine in ten by under 100."}, "notes": ["BoltzTraP2 interpolated the bands from 500 k-points that symmetry leaves distinct, and misses further points near the edges by about 2 meV.", "Each mass is that of one parabolic band with as many holes and the same conductivity or Seebeck coefficient.", "The values without an axis are for grains of all orientations side by side. In so low a symmetry the axes are the conductivity's principal ones, which are found anew at each doping and temperature.", "While one sign of carrier conducts, the coefficient depends on how the relaxation time changes with energy, and not on its length. The second set of values has scattering in proportion to the density of states, which in doped crystals missed measurements by more, nearly always falling short, and sometimes had the wrong sign.", "Doping only moves the Fermi level in the static crystal's bands, which is crude at 10²¹ per cm³. Phonon drag and polarons are left out, and whether the crystal can be so doped or so heated isn't calculated."], "caution": "Some of these results are doubtful; see the notes after them.", "structure": {"cell": {"a": 12.498, "b": 5.71, "c": 5.738, "beta": 116.67}, "sites": [["Zn", "4c", 0.1306, 0, 0.8673], ["Si", "4c", 0.1291, 0.5255, 0.3906], ["Sb", "2a", 0, 0.2702, 0], ["As", "2b", 0, 0.755, 0.5], ["As", "4c", 0.2499, 0.2658, 0.7359]], "relaxed_in": "r²SCAN", "starting_structure": "a calculated one, made by putting other elements into a structure from the Materials Project or the Crystallography Open Database and relaxing it with the learned potential PET-OMat"}, "values": {"net_doping_per_cm3": [1e+18, 1e+19, 1e+20, 1e+21], "seebeck_coefficient_microvolt_per_K": {"300 K": [384, 216, 99, 40], "600 K": [537, 345, 181, 80], "900 K": [603, 427, 246, 114]}, "seebeck_coefficient_with_scattering_by_density_of_states_microvolt_per_K": {"300 K": [264, 104, 39, 9], "600 K": [405, 219, 85, 20], "900 K": [441, 298, 133, 35]}, "seebeck_coefficient_by_axis_microvolt_per_K": {"best conducting": {"300 K": [360, 194, 94, 42], "600 K": [518, 328, 176, 83], "900 K": [597, 418, 247, 118]}, "second": {"300 K": [402, 227, 97, 40], "600 K": [540, 347, 178, 80], "900 K": [600, 426, 244, 114]}, "third": {"300 K": [410, 236, 108, 39], "600 K": [557, 364, 190, 76], "900 K": [613, 439, 247, 110]}}, "conductivity_over_relaxation_time_1e18_per_ohm_m_s": {"300 K": [0.082, 0.75, 6.5, 49], "600 K": [0.067, 0.66, 6.1, 48], "900 K": [0.06, 0.59, 5.6, 46]}, "conductivity_over_relaxation_time_by_axis_1e18_per_ohm_m_s": {"best conducting": {"300 K": [0.11, 0.95, 6.9, 56], "600 K": [0.077, 0.74, 6.4, 54], "900 K": [0.064, 0.63, 5.9, 52]}, "second": {"300 K": [0.074, 0.71, 6.5, 47], "600 K": [0.065, 0.64, 6.0, 46], "900 K": [0.059, 0.57, 5.5, 44]}, "third": {"300 K": [0.06, 0.59, 6.0, 45], "600 K": [0.059, 0.59, 5.8, 44], "900 K": [0.057, 0.56, 5.4, 42]}}, "undoped_seebeck_coefficient_microvolt_per_K": {"600 K": -251, "900 K": -166}, "undoped_seebeck_coefficient_with_scattering_by_density_of_states_microvolt_per_K": {"600 K": -627, "900 K": -390}, "undoped_seebeck_coefficient_by_axis_microvolt_per_K": {"best conducting": {"600 K": -310, "900 K": -205}, "second": {"600 K": -322, "900 K": -215}, "third": {"600 K": -104, "900 K": -66}}, "undoped_conductivity_over_relaxation_time_1e18_per_ohm_m_s": {"600 K": 0.00027, "900 K": 0.014}, "undoped_conductivity_over_relaxation_time_by_axis_1e18_per_ohm_m_s": {"best conducting": {"600 K": 0.00028, "900 K": 0.014}, "second": {"600 K": 0.00028, "900 K": 0.014}, "third": {"600 K": 0.00025, "900 K": 0.012}}, "undoped_carriers_of_each_sign_per_cm3": {"600 K": 1400000000000000.0, "900 K": 8.8e+16}, "fermi_level_below_the_valence_band_top_eV": {"300 K": [-0.04, 0.03, 0.14, 0.38], "600 K": [-0.16, -0.04, 0.11, 0.37], "900 K": [-0.32, -0.14, 0.06, 0.34]}, "conductivity_mass_in_electron_masses": {"300 K": [0.34, 0.38, 0.44, 0.57], "600 K": [0.42, 0.43, 0.46, 0.58], "900 K": [0.48, 0.48, 0.5, 0.61]}, "seebeck_mass_in_electron_masses": {"300 K": [0.43, 0.51, 0.77, 1.4], "600 K": [0.7, 0.73, 0.88, 1.4], "900 K": [0.91, 0.93, 1.0, 1.4]}, "highest_power_factor_over_relaxation_time_1e10_W_per_m_K2_s": {"300 K": 8.0, "600 K": 31, "900 K": 60}, "doping_at_that_power_factor_per_cm3": {"300 K": 1e+21, "600 K": 1e+21, "900 K": 1e+21}, "seebeck_coefficient_at_that_power_factor_microvolt_per_K": {"300 K": 40, "600 K": 80, "900 K": 114}, "with_a_coefficient_of_at_least_100_microvolt_per_K": {"highest_power_factor_over_relaxation_time_1e10_W_per_m_K2_s": {"300 K": 6.4, "600 K": 28}, "doping_at_that_power_factor_per_cm3": {"300 K": 1e+20, "600 K": 5e+20}, "seebeck_coefficient_at_that_power_factor_microvolt_per_K": {"300 K": 101, "600 K": 101}}, "gap_of_these_bands_eV": 0.94}, "ground_state": {"method": "r²SCAN", "program": "dft", "energy_above_hull_meV_per_atom": 32, "magnetic_order": "none"}, "notes_on_the_results": {"notes": ["The undoped crystal's own electrons and holes change the coefficient by 10 μV/K or more up to 10¹⁸ per cm³ at 900 K, and the second set's often at heavier doping and lower temperature too. Those values hang on the gap, and on giving electrons and holes the same relaxation time. r²SCAN usually makes a gap too narrow. HSE06 gives these bands a gap of 1.29 eV.", "The bands have a gap of 0.94 eV, against a gap of 1.03 eV without spin–orbit coupling.", "Within 0.3 eV of their top, the valence bands have maxima at Γ (one valley) and at Γ (one valley, 0.08 eV lower).", "The undoped values hang on the gap, and the coefficient above all on the assumption that electrons and holes have the same relaxation time. At 600 and 900 K they hold only for a perfect crystal, since a real one's defects can outnumber so few carriers. At 300 K the gap is too wide for the sums to give them.", "The highest power factor is sought among the dopings of 10¹⁷ to 10²¹ per cm³ that give the coefficient the carriers' own sign, and leave the Fermi level within 0.5 eV of the gap. At 300, 600 and 900 K it is still rising at one of those limits. At 300 and 600 K its coefficient is under 100 μV/K in size, so the carriers' own conduction of heat would leave a poor thermoelectric.", "The remaining notes are on the crystal's structure and ground state.", "Without spin–orbit coupling, a narrow gap in r²SCAN of a compound of Sb, Te, Hg or Tl can be too wide as well as too narrow."]}, "run_times": {"this_property": ["r²SCAN+SOC single point with band energies, 4 runs (8 atoms, 48 k-points): from 13 s (bands at 18 k-points) to 71 s (bands at 224 k-points) on 16 vCPUs (AMD EPYC), summing to 2.9 min.", "BoltzTraP2, band interpolation and Boltzmann transport (8 atoms, 16 bands, 500 irreducible k-points): 28 s on 4 vCPUs (Intel Xeon).", "BoltzTraP2, band interpolation and search for valleys (8 atoms, 16 bands, 500 irreducible k-points): 30 s on 4 vCPUs (Intel Xeon).", "Together these used 50 vCPU-minutes."]}}